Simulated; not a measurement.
{"formula": "C14H20N2NaO2P", "space_group": "Cc", "property": "vacancy", "of": {"defect": "O vacancy", "site": ["O", "4a", 0.4923, 0.0575, 0.4754], "charge": 0}, "method": {"name": "r²SCAN+rVV10 supercell, relaxed in a fixed cell", "program": "dft", "known_error": "In 25 pure metals the vacancy's energy was 0.3 eV from the measured one on average and up to 1.1 eV off, and O's in twelve oxides 0.8 eV and up to 1.9; no alloy or metallic compound was checked, and of magnetic compounds only two oxides, whose O vacancies were 0.3 and 0.9 eV too high."}, "notes": ["It is in a supercell of 160 atoms that repeats every 8.5 Å.", "In the compound the chemical potential of O is at most its element's, and wherever it is lower, the vacancy costs less by as much.", "Only the neutral defect was calculated, though in a crystal with a gap a charged one may cost less.", "An element's sites are numbered in the order in which the structure lists them.", "The remaining notes are on the crystal's structure and ground state.", "The gap in r²SCAN+rVV10 is typically 20 to 30% too narrow, by our tests."], "structure": {"cell": {"a": 14.89, "b": 8.297, "c": 12.319, "beta": 95.03}, "sites": [["Na", "4a", 0.0089, 0.1687, -0.001], ["C", "4a", 0.0144, 0.3733, 0.3358], ["C", "4a", 0.0586, 0.4421, 0.5199], ["C", "4a", 0.0513, 0.297, 0.4436], ["C", "4a", 0.1833, 0.2361, 0.1635], ["C", "4a", 0.2354, 0.0766, 0.0235], ["C", "4a", 0.2291, 0.2971, 0.6991], ["C", "4a", 0.2266, 0.3535, 0.8065], ["C", "4a", 0.2668, 0.1456, 0.2086], ["C", "4a", 0.3147, 0.1156, 0.1055], ["C", "4a", 0.3012, 0.3315, 0.6395], ["C", "4a", 0.2963, 0.4447, 0.8563], ["C", "4a", 0.3724, 0.4257, 0.6873], ["C", "4a", 0.37, 0.4829, 0.7971], ["C", "4a", 0.449, -0.0045, 0.3747], ["P", "4a", 0.0098, 0.0789, 0.7311], ["O", "4a", 0.1615, 0.1743, 0.0542], ["O", "4a", 0.4923, 0.0575, 0.4754], ["N", "4a", 0.4484, 0.5297, 0.1405], ["N", "4a", 0.444, 0.4276, 0.3319], ["H", "4a", 0.0444, 0.4129, 0.6033], ["H", "4a", 0.0033, 0.2086, 0.4702], ["H", "4a", 0.0682, 0.435, 0.2973], ["H", "4a", 0.125, 0.4989, 0.5218], ["H", "4a", 0.1162, 0.2374, 0.4387], ["H", "4a", 0.1251, 0.216, 0.2098], ["H", "4a", 0.1733, 0.2251, 0.6637], ["H", "4a", 0.2164, 0.0507, 0.5282], ["H", "4a", 0.1691, 0.3236, 0.8511], ["H", "4a", 0.1964, 0.3657, 0.1586], ["H", "4a", 0.2466, 0.1061, 0.9394], ["H", "4a", 0.2484, 0.0308, 0.2443], ["H", "4a", 0.3035, 0.2867, 0.5569], ["H", "4a", 0.3066, 0.2161, 0.2699], ["H", "4a", 0.2951, 0.5142, 0.4398], ["H", "4a", 0.3489, 0.2253, 0.0816], ["H", "4a", 0.3637, 0.0177, 0.1136], ["H", "4a", 0.385, 0.062, 0.8903], ["H", "4a", 0.4356, 0.0974, 0.3198], ["H", "4a", 0.4818, 0.2131, 0.7785]], "relaxed_in": "r²SCAN+rVV10", "starting_structure": "a measured one from the Crystallography Open Database"}, "values": {"formation_energy_with_its_atom_put_in_its_element_eV": 2.59, "the_same_with_no_atom_moved_eV": 5.15, "element_as": "O₂ molecules", "change_of_net_moment_muB": 0.0}, "ground_state": {"method": "r²SCAN+rVV10", "program": "dft", "energy_above_hull_meV_per_atom": 213, "magnetic_order": "none"}, "notes_on_the_results": {"notes": ["Of the sites that DFT relaxed, the cheapest is O2.", "Relaxing moves the nearest atoms: 2 C by 0.33 Å inwards. The distances that shorten by 0.4 Å or more, to under 3.6 Å, are 1 C–C from 2.36 to 1.55 Å, 1 H–Na from 3.25 to 2.54 Å, 1 H–Na from 3.07 to 2.58 Å, 1 C–H from 2.92 to 2.18 Å, 2 C–H from 3.09 to 2.25 Å, 1 C–H from 3.21 to 2.30 Å and 13 more, which may include new bonds. Further out, 5 H move by 0.6 to 0.9 Å.", "The crystal's gap in r²SCAN+rVV10 is 3.23 eV, and the vacancy leaves no level deep in it, and no free electrons or holes. Its filled levels lie in the valence band or near it, so any electrons that it frees lie that low, which doesn't rule out a deep donor.", "A learned potential (PET-OMat) gave DFT its first guesses, and found no other low minimum by pushing the atoms around this vacancy. From the undistorted crystal, DFT reached the same energy. Also relaxed: O1, 0.02 eV higher (its largest move is H's 1.12 Å and its shortest new contact is C–C at 1.55 Å).", "The remaining notes are on the crystal's structure and ground state.", "Its volume ends 8% smaller than in the measured structure from which it began. The calculation leaves out thermal and zero-point expansion."]}, "run_times": {"this_property": ["Choice of a supercell: 2 s on 16 vCPUs (AMD EPYC).", "The learned potential PET-OMat, relaxations of a supercell with a vacancy (159 atoms, 2 defect positions): 11 min on 16 vCPUs (Intel Xeon).", "r²SCAN+rVV10 relaxation in a fixed cell, 5 runs (4 k-points): from 46 s (160 atoms, 11 steps) to 1.9 min (159 atoms, 17 steps) on 16 vCPUs, summing to 6.3 min.", "r²SCAN+rVV10 single point, 15 runs: from 9 s (80 atoms, 8 k-points) to 94 s (159 atoms, 4 k-points, spin-polarised) on 16 vCPUs, summing to 8.1 min.", "Together these used 6.8 vCPU-hours.", "Its runs, timed or not, include those on the perfect crystal, but not any shared ones behind its element's energy."]}}